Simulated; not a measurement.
{"formula": "BiSnSe", "space_group": "Cm", "property": "orbital make-up of the electronic states", "method": {"name": "r²SCAN+rVV10, with Löwdin's projections of the states", "program": "our DFT code", "known_error": "In our tests on 61 crystals, our DFT code and VASP agreed within 0.05 eV on a centre and 1 point on a share nine times in ten, but another choice of orbitals often changes a share by 10 to 60% of itself, and typically moves a centre by 0.1 eV, or by 0.3 for an early metal's d and 0.7 for a metal's p."}, "notes": ["Our DFT code projects the states on free atoms' orbitals, made orthogonal by Löwdin's method, and our own script averages over energy, so counts and shares are approximate.", "A shell's centre is the mean energy of the middle 80% of its filled states, over all its element's atoms, and its marks are the means around their 10% and 90% points. Its count includes its share of the bonds, so a formally empty shell has one too.", "Energies are from the Fermi level, and states are counted down to −17 eV. A shell may have gaps between its marks, so its centre is a mean and needn't be a level. Weight in a distant band can pull a mark far out, and the centre too.", "Densities of states are of both spins, and are converged to about 5%, except beside narrow peaks and in dips. Those at the Fermi level are averaged over about 0.1 eV, so beside a steep edge they take in its tail.", "The rest of the states lies in shells that aren't named, such as most elements' outer s, or in no orbital, as between the atoms.", "These states are calculated without spin–orbit coupling, which would split Bi 6p, Se 4p and Sn 5p."], "caution": "The crystal's structure or ground state is in some doubt; see the notes after the results.", "values": {"filled_shells": {"Bi 6s": {"electrons_per_atom": 1.8, "centre_eV": -11.0, "lower_mark_eV": -12.7, "upper_mark_eV": -6.7}, "Bi 6p": {"electrons_per_atom": 3.0, "centre_eV": -2.85, "lower_mark_eV": -7.5, "upper_mark_eV": -0.9}, "Sn 5s": {"electrons_per_atom": 1.8, "centre_eV": -6.5, "lower_mark_eV": -9.7, "upper_mark_eV": -1.4}, "Sn 5p": {"electrons_per_atom": 1.9, "centre_eV": null, "lower_mark_eV": null, "upper_mark_eV": -1.3}, "Se 4p": {"electrons_per_atom": 4.5, "centre_eV": -3.47, "lower_mark_eV": -6.6, "upper_mark_eV": -1.5}}, "states_at_the_fermi_level_per_eV_per_atom": 0.016, "mean_states_per_eV_per_atom_in_ranges_from_the_fermi_level": {"−1.5 to 0 eV": 0.36, "−0.3 to 0 eV": 0.065, "0 to 0.3 eV": 0.023, "0 to 1.5 eV": 0.39}, "shares_at_the_fermi_level_percent": {"Bi 6p": 54, "Sn 5p": 17, "Se 4p": 14, "Sn 5s": 6, "Bi 6s": 2, "the rest": 7}, "states_at_the_fermi_level_per_eV_per_atom_of_its_element": {"Bi 6s": 0.001, "Bi 6p": 0.027, "Sn 5s": 0.003, "Sn 5p": 0.008, "Se 4p": 0.007}}, "structure": {"cell": {"a": 14.298, "b": 4.274, "c": 6.258, "beta": 108.29}, "sites": [["Bi", "2a", 0, 0, 0], ["Bi", "2a", 0.3447, 0, 0.8982], ["Sn", "2a", 0.0152, 0, 0.5127], ["Sn", "2a", 0.7004, 0, 0.2456], ["Se", "2a", 0.3313, 0, 0.3981], ["Se", "2a", 0.6487, 0, 0.626]], "relaxed_in": "r²SCAN+rVV10", "starting_structure": "a calculated one from the Alexandria database"}, "ground_state": {"method": "r²SCAN+rVV10", "program": "our DFT code", "energy_above_hull_meV_per_atom": 66, "magnetic_order": "none"}, "notes_on_the_results": {"notes": ["Part of Sn 5p lies far down, among the s bands, which pull its lower mark down to −12.1 eV, and can pull its centre too, which comes out at −4.06 eV, so neither is given as a value.", "Within 1.5 eV of the Fermi level the density of states, per eV and atom and averaged over about 0.1 eV, is highest (0.68) at the upper end of that range. Unaveraged, it is under 0.002, as in a gap or a very light band, from about −0.13 to +0.13 eV.", "The remaining notes are on the crystal's structure and ground state.", "The ground state's bands, in r²SCAN+rVV10, touch or overlap only slightly, and that functional can close a real gap."]}, "run_times": {"this_property": ["Our DFT code, r²SCAN+rVV10 single point with density of states (6 atoms, 245 k-points, 2,816-point k-mesh for the density of states): 1.7 min on 16 vCPUs (Intel Xeon)."]}}